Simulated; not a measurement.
{"formula": "BaSrCa2S4", "space_group": "Imma", "property": "relaxed structure and formation energy", "method": {"name": "r²SCAN+rVV10", "program": "dft", "known_error": "On compounds with a large volume per atom in our tests, it missed measured formation enthalpies by 0.06 eV per atom and volumes by 1.7% on average. Its competing phases and elements may have used any of our builds. Put on one zero, their energies agreed within 0.13 meV per atom in nine of ten, but about one magnetic run in fifty ended in another state."}, "notes": ["A learned potential took the relaxation's first steps, and DFT finished it. No distortion of lower symmetry was looked for, except any that an order of spins or orbitals brings, so the crystal may be unstable against one.", "The hull is built from a list of measured and predicted phases of these elements, in the same method. Most of those were relaxed by a learned potential and then loosely by DFT, which in a few left the potential's cell as it was.", "A label such as Ca1 counts that element's sites, in the structure's order.", "The formation energy is relative to bcc Ba, fcc Sr (ferromagnetic in r²SCAN+rVV10, unlike the real metal; the moments lower that metal by about 8 meV per Sr atom), fcc Ca and orthorhombic S₈.", "Our list of phases has no other structure of this formula, so none was compared.", "The gap in r²SCAN+rVV10 is typically 20 to 30% too narrow, by our tests."], "structure": {"cell": {"a": 8.392, "b": 8.426, "c": 11.894}, "sites": [["Ba", "4c", 0.25, 0.25, 0.25], ["Sr", "4a", 0, 0, 0], ["Ca", "4b", 0, 0, 0.5], ["Ca", "4d", 0.25, 0.25, 0.75], ["S", "8h", 0, 0.019, 0.7455], ["S", "8i", 0.2414, 0.25, 0.5092]], "relaxed_in": "r²SCAN+rVV10", "before_relaxation": {"source": "a calculated one from the Alexandria database", "space_group": "Imma", "cell": {"a": 8.47, "b": 8.491, "c": 11.995}, "sites": [["Ba", "4c", 0.25, 0.25, 0.25], ["Sr", "4a", 0, 0, 0], ["Ca", "4b", 0, 0, 0.5], ["Ca", "4d", 0.25, 0.25, 0.75], ["S", "8h", 0, 0.0191, 0.7456], ["S", "8i", 0.2416, 0.25, 0.5093]]}}, "values": {"formation_energy_eV_per_atom": -2.435, "energy_above_hull_meV_per_atom": 42, "cohesive_energy_eV_per_atom": 5.05, "band_gap_eV": 2.5, "gap_is_direct": true, "least_direct_gap_eV": 2.5, "density_g_per_cm3": 3.42, "volume_Å3_per_atom": 26.28, "magnetic_order": "none", "dimensions_of_bonding": 3, "is_polar": false, "nearest_neighbours_Å": {"Ca–S": 2.86, "Sr–S": 3.03, "Ba–S": 3.08}, "neighbours": {"Ba": "6 S (2 at 3.08 and 4 at 3.09 Å) [BaS₆ octahedron, angles 86 to 94°]", "Sr": "6 S at 3.03 Å [SrS₆ octahedron, angles 86 to 94°]", "Ca1": "6 S at 2.92 Å [CaS₆ octahedron, angles 86 to 94°]", "Ca2": "6 S (4 at 2.86 and 2 at 2.87 Å) [CaS₆ octahedron, angles 86 to 94°]", "S1": "3 Ca (2 at 2.86 and 1 at 2.92 Å), 1 Sr at 3.03 Å and 2 Ba at 3.09 Å", "S2": "3 Ca (1 at 2.87 and 2 at 2.92 Å), 2 Sr at 3.03 Å and 1 Ba at 3.08 Å"}, "lowest_mixture_of_other_formulas": [{"formula": "CaS", "space_group": "Fm-3m", "share_of_atoms": 0.5, "formation_energy_eV_per_atom": -2.485, "structure_is_from": "the Materials Project"}, {"formula": "BaS", "space_group": "Fm-3m", "share_of_atoms": 0.25, "formation_energy_eV_per_atom": -2.448, "structure_is_from": "the Materials Project"}, {"formula": "SrS", "space_group": "Fm-3m", "share_of_atoms": 0.25, "formation_energy_eV_per_atom": -2.489, "structure_is_from": "the Materials Project"}], "energy_above_that_mixture_meV_per_atom": 42}, "notes_on_the_results": {"notes": ["Through its 6 S, Ba shares edges with 2 Ba, 4 Sr and 6 Ca, and corners with 6 Ca. Through its 6 S, Sr shares edges with 4 Ba, 2 Sr and 6 Ca, and corners with 6 Ca. Through its 6 S, Ca1 shares edges with 4 Ba, 2 Sr and 6 Ca, and corners with 6 Sr. Through its 6 S, Ca2 shares edges with 2 Ba, 4 Sr and 6 Ca, and corners with 6 Ba.", "No moments survive from a start with parallel spins.", "The band gap is direct, at Γ."]}, "run_times": {"relaxation_and_ground_state": ["The learned potential PET-MAD, first guess at the structure, which DFT may not use (16 atoms): 9 s on 4 vCPUs (AMD EPYC).", "r²SCAN+rVV10 single point (16 atoms, 3×3×3 k-mesh, spin-polarised): 29 s on 4 vCPUs (AMD EPYC).", "r²SCAN+rVV10 single point (16 atoms, 5×5×5 k-mesh): 12 s on 16 vCPUs (AMD EPYC).", "r²SCAN+rVV10 relaxation (16 atoms, 3×3×3 k-mesh, 5 steps): 9 s on 16 vCPUs (AMD EPYC).", "r²SCAN+rVV10 single point with band energies (16 atoms, 3×3×3 k-mesh, bands at 55 k-points): 10 s on 16 vCPUs (AMD EPYC).", "r²SCAN+rVV10 single point with band energies (16 atoms, 3×3×3 k-mesh, bands at 4 k-points): 14 s on 4 vCPUs (AMD EPYC).", "Together these used 12 vCPU-minutes."]}}